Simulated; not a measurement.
{"formula": "Ni2O(BO3)", "space_group": "Pnma", "property": "dielectric response", "method": {"name": "r²SCAN+U (U = 2.4 eV on Ni) finite displacements for the vibrations and the Born charges, by forces and Berry phases, and HSE06 perturbation theory for the electronic permittivity, at 0 K, in its magnetic order and averaged over that order's domains", "program": "dft", "known_error": "In our tests of this method on magnetic insulators in which HSE06 gave a value, most of them with a U, the electronic permittivity was typically 5% from the measured one (12 crystals, whose mean errors reached 10%), and the static one typically 7% (15, many measured at room temperature, whose mean errors reached 21%)."}, "notes": ["Perturbation theory here doesn't take r²SCAN with spin, so the electronic permittivity is HSE06's, on the same structure.", "The indices and the reflectance, at normal incidence, hold well below the gap and above the vibrations, and the polarisability is by Clausius and Mossotti's relation. A single permittivity is a mean over directions, and the single index and the reflectance follow from the mean electronic permittivity. The principal indices are listed lowest first, and the birefringence is their spread.", "Tensors have x along a and y in the plane of a and b, and a Born tensor is that of the atom at its site's listed position, with a row for each direction of the field. An element's sites are numbered in the structure's order.", "The listed frequencies are harmonic, at Γ and transverse, with each degenerate set given once. Stability away from Γ wasn't calculated.", "The remaining notes are on the crystal's structure and ground state.", "In our tests on oxides of divalent Mn or Ni, the gap in r²SCAN with a U was mostly too narrow, by up to 1.8 eV.", "r²SCAN+U can choose the wrong magnetic order, or give one to a crystal that really has none."], "caution": "Some of these results are doubtful; see the notes after them.", "structure": {"cell": {"a": 9.103, "b": 3.056, "c": 9.162}, "sites": [["Ni", "4c", 0.1116, 0.25, 0.1951], ["Ni", "4c", 0.1217, 0.25, 0.5631], ["B", "4c", 0.1581, 0.25, 0.8735], ["O", "4c", 0.0125, 0.25, 0.3877], ["O", "4c", 0.0108, 0.25, 0.8706], ["O", "4c", 0.2355, 0.25, 0.004], ["O", "4c", 0.2367, 0.25, 0.7434]], "relaxed_in": "r²SCAN+U (U = 2.4 eV on Ni)", "starting_structure": "a calculated one from the Alexandria database"}, "values": {"static_permittivity": 10.8, "electronic_permittivity": 6.84, "ionic_permittivity": 3.96, "refractive_index": 2.61, "principal_refractive_indices": [2.325, 2.525, 2.954], "birefringence": 0.629, "reflectance_below_the_gap": 0.2, "electronic_polarisability_Å3_per_formula_unit": 10.0, "static_permittivity_tensor": [[10.3, 0, 0], [0, 7.97, 0], [0, 0, 14.1]], "electronic_permittivity_tensor": [[6.37, 0, 0], [0, 5.41, 0], [0, 0, 8.73]], "born_charges_e": [{"site": "Ni1", "mean": 2.3, "tensor": [[2.65, 0, -0.2], [0, 2.24, 0], [-0.74, 0, 2.0]]}, {"site": "Ni2", "mean": 1.83, "tensor": [[2.14, 0, 0.42], [0, 2.35, 0], [0.68, 0, 1.01]]}, {"site": "B", "mean": 2.22, "tensor": [[2.83, 0, 1.2], [0, 0.56, 0], [2.05, 0, 3.27]]}, {"site": "O1", "mean": -0.36, "tensor": [[-0.77, 0, -0.05], [0, -1.22, 0], [-0.42, 0, 0.92]]}, {"site": "O2", "mean": -2.1, "tensor": [[-2.91, 0, -0.41], [0, -1.53, 0], [-1.54, 0, -1.85]]}, {"site": "O3", "mean": -2.26, "tensor": [[-2.09, 0, -1.35], [0, -1.45, 0], [-0.39, 0, -3.23]]}, {"site": "O4", "mean": -1.64, "tensor": [[-1.85, 0, -0.48], [0, -0.95, 0], [-1.27, 0, -2.12]]}], "infrared_active_frequencies_cm-1": [151, 160, 163, 218, 231, 238, 265, 266, 284, 294, 314, 331, 372, 378, 379, 390, 424, 501, 504, 527, 554, 604, 607, 648, 649, 711, 944, 952, 1164, 1186, 1310, 1332], "permittivity_that_each_adds": [0.0, 0.01, 0.0, 0.03, 0.13, 0.14, 0.01, 0.0, 0.28, 0.16, 0.04, 0.38, 0.69, 0.43, 0.0, 0.22, 0.33, 0.13, 0.02, 0.01, 0.04, 0.09, 0.0, 0.04, 0.01, 0.11, 0.01, 0.0, 0.28, 0.02, 0.23, 0.11], "other_optical_frequencies_cm-1": [87, 104, 109, 119, 148, 165, 183, 195, 204, 204, 225, 255, 269, 270, 283, 289, 298, 307, 312, 317, 320, 330, 375, 376, 394, 401, 408, 416, 419, 427, 428, 431, 462, 468, 567, 571, 615, 617, 649, 651, 709, 711, 713, 940, 962, 1164, 1202, 1322, 1345], "highest_polar_longitudinal_frequency_cm-1": 1383}, "ground_state": {"method": "r²SCAN+U", "program": "dft", "energy_above_hull_meV_per_atom": 10, "magnetic_order": "antiferromagnetic"}, "notes_on_the_results": {"notes": ["Of the 3.96 that the ions add to the mean permittivity, 0.69 comes from the vibration at 372 cm⁻¹ (kinetic energy 63% O and 28% Ni), 0.43 from that at 378 cm⁻¹ (70% O and 21% Ni) and 0.38 from that at 331 cm⁻¹ (86% O). The lowest vibration that adds 0.1 or more is at 231 cm⁻¹ (73% Ni and 26% O), and adds 0.13. The polar vibrations' mean frequency, weighted by what each adds and taken over inverse squares, is 378 cm⁻¹.", "The lowest optical vibration's kinetic energy is 65% Ni and 34% O, and the highest one's 71% B and 29% O.", "Where the gap without exact exchange is narrow or closed, as it is here, HSE06's electronic permittivity can be far off.", "Whether it has a gap depends on its magnetic state, since it is a metal in at least one other that was tried.", "The structure's symmetry forbids piezoelectricity.", "For comparison, the crystal was relaxed again and calculated wholly in PBEsol, with a U of 6.2 eV on Ni. Its volume there is 0.7% larger. Its gap on the k-mesh is then 0.29 eV. That gives a mean electronic permittivity of 18.64 and a static one of 22.8, with the lowest vibration at 81 cm⁻¹. That relaxation, and any run in PBEsol with phonons or Berry phases, count in this record's times, but not in its values.", "The remaining notes are on the crystal's structure and ground state.", "The pattern of the opposed spins is in doubt, since the order that was lowest in rougher runs seems to lack a change of structure by which the ground state gained.", "In its magnetic order, a distortion strains the crystal by up to 2.0% and shifts atoms by up to 0.08 Å, which is averaged out in the structure that is given."]}, "run_times": {"this_property": ["r²SCAN+U finite-difference Γ-point phonons with their ground state (56 atoms, 72 k-points, spin-polarised): 99 min on 16 vCPUs (Intel Xeon).", "r²SCAN+U single point with Berry-phase polarisation, 43 runs (56 atoms, 96 k-points, spin-polarised): 50 s to 5.7 min each on 16 vCPUs (Intel Xeon), summing to 2.5 h.", "HSE06 single point (56 atoms, 16 k-points, spin-polarised): 54 min on 16 vCPUs (Intel Xeon).", "HSE06 DFPT permittivity and Born charges with their ground state (56 atoms, 16 k-points, further k-points of its own for the field's response, spin-polarised): 24 min on 32 vCPUs (AMD EPYC).", "PBEsol+U single point, 4 runs (56 atoms, spin-polarised): from 19 s (24 k-points) to 67 s (96 k-points) on 16 vCPUs, summing to 2.4 min.", "PBEsol+U search for the lowest filling of the orbitals (56 atoms, 6 k-points, spin-polarised, light settings): 45 s on 16 vCPUs (Intel Xeon).", "PBEsol+U relaxation (56 atoms, 40 k-points, spin-polarised, 8 steps): 38 s on 16 vCPUs (Intel Xeon).", "PBEsol+U single point with band energies, 3 runs (56 atoms, 72 k-points, spin-polarised): from 54 s (bands at 53 k-points) to 4.5 min (bands at 109 k-points) on 16 vCPUs, summing to 7.1 min.", "PBEsol+U DFPT Γ-point phonons, permittivity and Born charges with their ground state (56 atoms, 72 k-points, further k-points of its own for the field's response, spin-polarised): 61 min on 16 vCPUs (Intel Xeon).", "Together these used 113 vCPU-hours."]}}